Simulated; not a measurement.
{"title": "The residual resistivity of W (bcc) with Mg on sites of W, 12.0 for each 100 of all its sites", "composition, at.%": {"W": 88.0, "Mg": 12.0}, "the perfect crystal": "W (bcc), Im-3m (229)", "series": ["The residual resistivity of W (bcc) with Mg on sites of W", "The residual resistivity of W (bcc) with defects, about 12 for each 100 of all the crystal's sites", "The residual resistivity of metals with Mg on sites of the host, about 12 for each 100 of all the crystal's sites"], "method": "The Kubo–Greenwood formula, summed by our own script on the levels and velocities of plane-wave PAW DFT in VASP 6.6.1, in r²SCAN, PBEsol and LDA, all on structures that PBEsol relaxed at 400 eV on 2×2×2 k-points. Each method has one self-consistent run on each cell, on 8 other inequivalent k-points, at 400 eV, with a Gaussian smearing of 0.1 eV and the PBE PAW datasets Mg and W. The runs have no spin, and no moments were tried. A periodic cell conducts perfectly by itself, so each one's conductivity, as a mean over directions, was summed with an added scattering rate η of 0.1 to 0.5 eV (a Lorentzian's half width), and fitted to 1/(ρ + aη) + cη. The result is the cells' mean ρ, and the extrapolation is our own. The atoms are at rest, so it leaves out phonons, as well as grain boundaries, surfaces, spin–orbit coupling and localisation beyond the cell.", "structures found by": "Three supercells of different shapes each had 200 W sites. In each, 24 random W atoms were replaced by Mg. Each cell was shaken and relaxed on the learned potential PET-MAD, and PBEsol then relaxed its atoms and its cell. The disorder is frozen in, and wasn't annealed. We didn't calculate whether the crystal would hold so much, or would hold it in this form, so a real film may instead have other defects, clusters or a second phase.", "our tests": "We compared about 680 of our results with about 3 defects for each 100 sites, in PBEsol, with the dilute limit by another method and program, which they needn't match exactly. In hosts with ample carriers, about 530 defects with no spin gave a median of 0.99 times that limit, with four fifths between 0.78 and 1.22 times, and all between 0.3 and 2.5. Another 70 weak scatterers, whose limit is under 5 µΩ·cm, gave 0.8 to 2.3 times, and 34 that were run with spin 0.2 to 1.9. In semimetals and other hosts with few carriers, 46 gave 0.1 to 3.3 times. That leaves out the cases that we call unresolved and ten whose guests lay in another place, and no larger amount was compared. The functionals share these errors, so their spread is no bound on them.", "lab check": "This method narrowly passed its lab check on crystals. r²SCAN (or PBEsol, for three with moments) was off by a factor of 1.32 on average, where our limit for passing is 1.35, against the measured residual resistivities of 21 crystals with 2 to 26% of vacancies or solutes. It gave 0.6 to 1.3 times the measured value, but 3.5 times for one nitride whose perfect crystal is unstable. It put in the right order all ten pairs that differ only in amount, and whose measured values differ by over 20%. None had interstitials or exchanged atoms, and none was of NiAl, TiN, Ru, Mo, Rh or Ir.", "doubts": ["Spin–orbit coupling, which these values lack, raised the resistivity of a lone defect of their sort by 50% in our other runs."], "results": {"r²SCAN": {"the residual resistivity, in µΩ·cm": 78.5, "the same from each cell alone, µΩ·cm": [82.2, 74.5, 78.9], "the same from η of 0.2 to 0.6 eV, µΩ·cm": 84.2, "the same for the perfect crystal, which should give zero, µΩ·cm": 0.1, "states at the Fermi level, per eV and atom": 0.48, "the perfect crystal's states there": 0.4}, "PBEsol": {"the residual resistivity, in µΩ·cm": 76.7, "the same from each cell alone, µΩ·cm": [80.8, 70.2, 79.0], "the same from η of 0.2 to 0.6 eV, µΩ·cm": 81.2, "the same for the perfect crystal, which should give zero, µΩ·cm": 0.1, "states at the Fermi level, per eV and atom": 0.51, "the perfect crystal's states there": 0.44}, "LDA": {"the residual resistivity, in µΩ·cm": 77.3, "the same from each cell alone, µΩ·cm": [81.5, 70.9, 79.6], "the same from η of 0.2 to 0.6 eV, µΩ·cm": 80.9, "the same for the perfect crystal, which should give zero, µΩ·cm": 0.1, "states at the Fermi level, per eV and atom": 0.51, "the perfect crystal's states there": 0.45}}, "the methods' range, as % of their mean": 2, "the resistivity over the number of defects for each 100 of all the sites, µΩ·cm": {"r²SCAN": 6.5, "PBEsol": 6.4, "LDA": 6.4}, "each element's rough share of the states at the Fermi level within the atoms' spheres, in r²SCAN, %": {"W": 99, "Mg": 1}, "the relaxed cells, in PBEsol": {"density, g/cm³": 17.5, "the perfect crystal's density, g/cm³": 19.7, "swelling over the perfect crystal with as many sites, % by volume (unsure by 0.5 points or more)": 0.7, "the largest principal strain of any cell against the perfect crystal, at equal volumes, % (unsure by up to 2 points)": 0.1, "rms move of the atoms from their sites, Å": 0.05, "shortest and typical distance from an atom of the first element to the nearest of the second, Å": {"Mg–Mg": [2.7, 2.92], "Mg–W": [2.71, 2.75], "W–W": [2.57, 2.67]}}, "the first cell": {"vectors, Å": [[-3.147, -6.305, -12.594], [3.151, -12.608, 6.295], [-14.192, -1.575, 4.73]], "atoms, Å": [["Mg", -1.62, -14.18, -7.87], ["Mg", -12.59, -12.58, -6.34], ["Mg", -12.61, -18.92, 0.03], ["Mg", -9.44, -15.76, -3.15], ["Mg", -14.16, -14.2, -1.58], ["Mg", -9.43, -9.44, -6.28], ["Mg", -1.58, -7.87, -7.84], ["Mg", 0.01, -12.64, -3.18], ["Mg", -6.31, -15.75, 3.15], ["Mg", 0.03, -12.61, -0.04], ["Mg", -14.19, -7.89, -1.57], ["Mg", -12.66, -9.49, 0.01], ["Mg", -3.14, -6.31, -3.11], ["Mg", -3.13, -12.63, 3.14], ["Mg", -12.65, -9.48, 3.12], ["Mg", -11.0, -10.99, 4.74], ["Mg", -3.13, -6.3, -0.02], ["Mg", -6.31, -12.57, 6.29], ["Mg", -9.47, -6.3, 3.14], ["Mg", -6.3, -6.3, 3.15], ["Mg", -1.62, -1.58, -1.59], ["Mg", -9.5, -12.61, 9.49], ["Mg", -6.29, -9.46, 6.31], ["Mg", -1.6, -7.88, 4.71], ["W", -9.48, -18.88, -3.18], ["W", -7.78, -17.38, -4.68], ["W", -6.36, -15.78, -6.27], ["W", -6.3, -18.92, -3.15], ["W", -4.7, -17.34, -4.71], ["W", -3.17, -15.81, -6.25], ["W", -1.54, -17.35, -4.71], ["W", -14.17, -14.18, -4.71], ["W", -14.24, -17.3, -1.51], ["W", -12.58, -15.84, -3.16], ["W", -11.04, -14.14, -4.69], ["W", -9.49, -12.6, -6.34], ["W", -7.82, -11.02, -7.86], ["W", -6.3, -9.44, -9.43], ["W", -4.74, -7.88, -11.05], ["W", -10.98, -17.33, -1.51], ["W", -7.83, -14.12, -4.71], ["W", -6.33, -12.58, -6.28], ["W", -4.73, -11.05, -7.86], ["W", -3.17, -9.46, -9.46], ["W", -7.85, -17.36, -1.55], ["W", -6.33, -15.76, -3.12], ["W", -4.74, -14.19, -4.74], ["W", -3.18, -12.55, -6.24], ["W", -1.6, -10.99, -7.91], ["W", -4.73, -17.33, -1.57], ["W", -3.17, -15.77, -3.14], ["W", -1.65, -14.24, -4.76], ["W", -0.03, -15.71, -3.12], ["W", -15.76, -9.41, -6.25], ["W", -14.13, -7.93, -7.86], ["W", -14.19, -11.01, -4.72], ["W", -12.56, -9.48, -6.29], ["W", -11.05, -7.85, -7.88], ["W", -12.59, -12.62, -3.22], ["W", -11.02, -11.02, -4.67], ["W", -7.84, -7.84, -7.89], ["W", -6.31, -6.3, -9.43], ["W", -12.55, -15.87, 0.0], ["W", -11.08, -14.16, -1.54], ["W", -9.44, -12.64, -3.15], ["W", -7.85, -11.05, -4.69], ["W", -6.34, -9.44, -6.29], ["W", -4.69, -7.89, -7.88], ["W", -3.2, -6.3, -9.41], ["W", -11.0, -17.33, 1.61], ["W", -9.44, -15.76, -0.03], ["W", -7.85, -14.16, -1.55], ["W", -6.3, -12.61, -3.14], ["W", -4.74, -11.03, -4.71], ["W", -3.2, -9.45, -6.27], ["W", -7.9, -17.36, 1.56], ["W", -6.29, -15.77, 0.04], ["W", -4.74, -14.19, -1.59], ["W", -3.15, -12.61, -3.12], ["W", -1.65, -11.04, -4.74], ["W", -3.15, -15.77, 0.0], ["W", -1.64, -14.24, -1.58], ["W", 0.0, -15.72, 0.0], ["W", -14.13, -7.87, -4.69], ["W", -12.63, -6.32, -6.3], ["W", -14.2, -11.13, -1.58], ["W", -12.6, -9.49, -3.15], ["W", -11.04, -7.86, -4.7], ["W", -9.46, -6.33, -6.29], ["W", -12.55, -12.53, -0.02], ["W", -11.01, -11.04, -1.58], ["W", -9.45, -9.45, -3.18], ["W", -7.87, -7.86, -4.68], ["W", -6.31, -6.3, -6.29], ["W", -4.74, -4.74, -7.87], ["W", -12.54, -15.82, 3.15], ["W", -11.07, -14.21, 1.58], ["W", -9.44, -12.61, 0.0], ["W", -7.89, -11.03, -1.56], ["W", -6.32, -9.46, -3.13], ["W", -4.76, -7.9, -4.74], ["W", -3.17, -6.26, -6.22], ["W", -9.42, -15.75, 3.14], ["W", -7.92, -14.16, 1.56], ["W", -6.3, -12.6, 0.0], ["W", -4.74, -11.05, -1.58], ["W", -3.18, -9.43, -3.14], ["W", -1.58, -7.95, -4.72], ["W", -4.74, -14.18, 1.52], ["W", -3.14, -12.61, 0.03], ["W", -1.64, -11.02, -1.6], ["W", -0.06, -9.6, -3.14], ["W", -1.57, -14.23, 1.56], ["W", 1.6, -14.2, 1.61], ["W", -15.8, -6.32, -3.2], ["W", -12.59, -6.3, -3.15], ["W", -11.03, -7.86, -1.59], ["W", -9.44, -6.28, -3.13], ["W", -7.86, -4.75, -4.74], ["W", -12.55, -12.57, 3.1], ["W", -10.96, -11.09, 1.58], ["W", -9.47, -9.46, -0.03], ["W", -7.9, -7.87, -1.57], ["W", -6.28, -6.29, -3.13], ["W", -4.75, -4.72, -4.74], ["W", -11.07, -14.18, 4.72], ["W", -9.44, -12.62, 3.13], ["W", -7.87, -11.04, 1.57], ["W", -6.32, -9.47, 0.01], ["W", -4.79, -7.94, -1.57], ["W", -1.57, -4.7, -4.74], ["W", -9.46, -15.75, 6.29], ["W", -7.95, -14.18, 4.72], ["W", -6.27, -12.63, 3.18], ["W", -4.75, -11.02, 1.55], ["W", -3.16, -9.42, -0.01], ["W", -1.46, -7.93, -1.56], ["W", -4.7, -14.21, 4.76], ["W", -1.58, -11.0, 1.54], ["W", -0.01, -9.54, 0.01], ["W", -1.5, -14.18, 4.75], ["W", -0.07, -12.61, 3.09], ["W", -12.59, -12.59, 6.33], ["W", -14.19, -4.75, -1.56], ["W", -14.3, -7.83, 1.56], ["W", -12.58, -6.3, 0.03], ["W", -11.06, -4.75, -1.55], ["W", -11.04, -7.86, 1.53], ["W", -9.44, -6.29, 0.04], ["W", -7.87, -4.76, -1.56], ["W", -6.35, -3.12, -3.14], ["W", -9.45, -9.37, 3.11], ["W", -7.88, -7.94, 1.51], ["W", -6.28, -6.31, 0.03], ["W", -4.79, -4.68, -1.57], ["W", -3.19, -3.21, -3.16], ["W", -11.07, -14.19, 7.83], ["W", -9.41, -12.62, 6.35], ["W", -7.98, -11.02, 4.66], ["W", -6.3, -9.43, 3.19], ["W", -4.72, -7.92, 1.57], ["W", -1.51, -4.63, -1.57], ["W", -7.88, -14.22, 7.89], ["W", -4.68, -11.0, 4.67], ["W", -3.17, -9.51, 3.12], ["W", -1.55, -7.89, 1.63], ["W", -0.07, -6.3, 0.0], ["W", -3.18, -12.62, 6.27], ["W", -1.54, -10.98, 4.74], ["W", -0.02, -9.52, 3.11], ["W", -0.05, -12.6, 6.32], ["W", 1.61, -11.03, 4.73], ["W", -14.16, -4.73, 1.57], ["W", -12.57, -6.32, 3.16], ["W", -11.07, -4.7, 1.56], ["W", -9.46, -3.11, -0.03], ["W", -12.64, -9.42, 6.34], ["W", -11.09, -7.92, 4.76], ["W", -7.88, -4.66, 1.52], ["W", -6.31, -3.14, 0.01], ["W", -11.06, -11.01, 7.81], ["W", -9.39, -9.38, 6.3], ["W", -7.88, -7.93, 4.7], ["W", -4.73, -4.67, 1.56], ["W", -3.18, -3.2, 0.03], ["W", -7.96, -11.02, 7.88], ["W", -4.63, -7.87, 4.74], ["W", -3.21, -6.28, 3.1], ["W", -1.54, -4.69, 1.6], ["W", 0.03, -3.17, 0.02], ["W", -0.02, -6.24, 3.11], ["W", -12.66, -3.11, 3.16], ["W", -12.56, -6.28, 6.29], ["W", -11.09, -4.66, 4.72], ["W", -9.47, -3.17, 3.14], ["W", -7.86, -1.59, 1.61], ["W", -7.88, -4.66, 4.7], ["W", -6.3, -3.17, 3.19], ["W", -4.73, -1.56, 1.58], ["W", -3.2, -6.34, -12.55]]}, "run_times": ["relaxations with the learned potential PET-MAD, and not DFT, 4 runs (200 atoms): 24 to 35 s each on 4 vCPUs (AMD EPYC).", "PBEsol relaxation, in VASP, 4 runs (200 atoms): 775 to 2,316 s each on 32 vCPUs (AMD EPYC, Intel Xeon).", "r²SCAN single point with optical matrix elements, in VASP, 6 runs (200 atoms): 1,903 to 2,554 s each on 32 vCPUs (AMD EPYC, Intel Xeon).", "PBEsol single point with optical matrix elements, in VASP, 6 runs (200 atoms): 1,458 to 1,874 s each on 32 vCPUs (AMD EPYC, Intel Xeon).", "LDA single point with optical matrix elements, in VASP, 6 runs (200 atoms): 1,051 to 2,055 s each on 32 vCPUs (AMD EPYC, Intel Xeon)."]}